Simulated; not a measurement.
{"series": "Core levels of the products of the adsorption of the fluorocarbons on bare TiN(100)", "what_changes": "the carbon frame", "about": "These values are gathered from the members' own records, and the series may have further members that aren't given here. A pair of members is compared in the methods that have both. The methods disagree on it if two put it in opposite orders, each by more than any stated margin, and it's otherwise too close to tell if one is within that margin. Signs are counted likewise. A percentage is null where the mean size is within the margin. Agreement between methods doesn't show that they're right.", "quantities": [{"quantity": "F 1s binding energy from the Fermi level, in eV", "methods_and_checks": ["Plane-wave PAW DFT in VASP 6.6.1, as the difference of total energies with and without a core hole, corrected on a surface for the hole's periodic images. Each functional takes the same structure, which r²SCAN+rVV10 in our DFT code relaxed, mostly from a learned potential's proposal. Each element's binding energies are tied to one measured line, so the functionals' agreement on their size shows little, and it's their changes between members that test them. The runs have a frozen core, and on our test molecules r²SCAN's 2p shifts of Al, Si, P and S were on average 6 to 7% larger than all-electron PySCF's, by up to 0.6 eV, and some metals' were off by as large a share or more. A small shift whose initial- and final-state parts nearly cancel can be off by a larger one. A member with unlike atoms of an element gives the sort that its note names. Unless the quantity names an element, that atom can be of another element from one member to the next, as the one that binds comes first. Outside metals each face has its own zero, its vacuum level, so a change of binding energy between faces includes that of their potentials, and spectra wouldn't show it as it stands. Members can differ in their site and coverage, and their own records have the known errors."], "members": [{"member": "C4F6", "note": "1s of F, bonded to Ti of the surface; its sort is unchecked against measurements", "r²SCAN": 683.94, "RPBE": 683.83, "PBEsol": 683.87}, {"member": "C4F8", "note": "1s of F, bonded to Ti of the surface; its sort is unchecked against measurements", "r²SCAN": 684.01, "RPBE": 683.88, "PBEsol": 683.93}], "agreement": {"margin": 0.1, "all methods": {"on_each_member's_sign": {"agree": 2, "disagree": 0}, "on_each_pair's_order": {"agree": 0, "disagree": 0, "too_close_to_tell": 1}}, "RPBE against r²SCAN": {"on_each_member's_sign": {"agree": 2, "disagree": 0}, "on_each_pair's_order": {"agree": 0, "disagree": 0, "too_close_to_tell": 1}, "mean_difference": -0.12, "mean_absolute_difference_as_percent_of_the_mean_size": 0.0, "mean_absolute_difference_in_changes_between_members_as_percent_of_their_mean_size": null}, "PBEsol against r²SCAN": {"on_each_member's_sign": {"agree": 2, "disagree": 0}, "on_each_pair's_order": {"agree": 0, "disagree": 0, "too_close_to_tell": 1}, "mean_difference": -0.075, "mean_absolute_difference_as_percent_of_the_mean_size": 0.0, "mean_absolute_difference_in_changes_between_members_as_percent_of_their_mean_size": null}}}, {"quantity": "shift of the named atom's line from the free molecule's, in eV", "methods_and_checks": ["Plane-wave PAW DFT in VASP 6.6.1, as the difference of total energies with and without a core hole, corrected on a surface for the hole's periodic images. Each functional takes the same structure, which r²SCAN+rVV10 in our DFT code relaxed, mostly from a learned potential's proposal. Each element's binding energies are tied to one measured line, so the functionals' agreement on their size shows little, and it's their changes between members that test them. The runs have a frozen core, and on our test molecules r²SCAN's 2p shifts of Al, Si, P and S were on average 6 to 7% larger than all-electron PySCF's, by up to 0.6 eV, and some metals' were off by as large a share or more. A small shift whose initial- and final-state parts nearly cancel can be off by a larger one. A member with unlike atoms of an element gives the sort that its note names. Unless the quantity names an element, that atom can be of another element from one member to the next, as the one that binds comes first. Outside metals each face has its own zero, its vacuum level, so a change of binding energy between faces includes that of their potentials, and spectra wouldn't show it as it stands. Members can differ in their site and coverage, and their own records have the known errors."], "members": [{"member": "C4F6", "note": "1s of F, bonded to Ti of the surface; counted from free C4F6's F bonded to C (the mean of 4 such atoms, at 694.78 eV in r²SCAN); its sort is unchecked against measurements", "r²SCAN": -8.13, "RPBE": -8.12, "PBEsol": -7.98}, {"member": "C4F8", "note": "1s of F, bonded to Ti of the surface; counted from free C4F8's F bonded to C; its sort is unchecked against measurements", "r²SCAN": -8.01, "RPBE": -7.99, "PBEsol": -7.85}], "agreement": {"margin": 0.1, "all methods": {"on_each_member's_sign": {"agree": 2, "disagree": 0}, "on_each_pair's_order": {"agree": 1, "disagree": 0}}, "RPBE against r²SCAN": {"on_each_member's_sign": {"agree": 2, "disagree": 0}, "on_each_pair's_order": {"agree": 1, "disagree": 0}, "mean_difference": 0.015, "mean_absolute_difference_as_percent_of_the_mean_size": 0.2, "mean_absolute_difference_in_changes_between_members_as_percent_of_their_mean_size": 8.3}, "PBEsol against r²SCAN": {"on_each_member's_sign": {"agree": 2, "disagree": 0}, "on_each_pair's_order": {"agree": 1, "disagree": 0}, "mean_difference": 0.155, "mean_absolute_difference_as_percent_of_the_mean_size": 1.9, "mean_absolute_difference_in_changes_between_members_as_percent_of_their_mean_size": 8.3}}}, {"quantity": "C 1s binding energy from the Fermi level, in eV", "methods_and_checks": ["Plane-wave PAW DFT in VASP 6.6.1, as the difference of total energies with and without a core hole, corrected on a surface for the hole's periodic images. Each functional takes the same structure, which r²SCAN+rVV10 in our DFT code relaxed, mostly from a learned potential's proposal. Each element's binding energies are tied to one measured line, so the functionals' agreement on their size shows little, and it's their changes between members that test them. The runs have a frozen core, and on our test molecules r²SCAN's 2p shifts of Al, Si, P and S were on average 6 to 7% larger than all-electron PySCF's, by up to 0.6 eV, and some metals' were off by as large a share or more. A small shift whose initial- and final-state parts nearly cancel can be off by a larger one. A member with unlike atoms of an element gives the sort that its note names. Unless the quantity names an element, that atom can be of another element from one member to the next, as the one that binds comes first. Outside metals each face has its own zero, its vacuum level, so a change of binding energy between faces includes that of their potentials, and spectra wouldn't show it as it stands. Members can differ in their site and coverage, and their own records have the known errors."], "members": [{"member": "C4F6", "note": "1s of C in C4F5, bonded to 2 C, and to Ti of the surface; its sort is unchecked against measurements", "r²SCAN": 284.18, "RPBE": 284.06, "PBEsol": 284.2}, {"member": "C4F8", "note": "1s of C in C4F6, bonded to 2 F and 2 C; its sort is unchecked against measurements", "r²SCAN": 291.19, "RPBE": 290.83, "PBEsol": 290.86}], "agreement": {"margin": 0.1, "all methods": {"on_each_member's_sign": {"agree": 2, "disagree": 0}, "on_each_pair's_order": {"agree": 1, "disagree": 0}}, "RPBE against r²SCAN": {"on_each_member's_sign": {"agree": 2, "disagree": 0}, "on_each_pair's_order": {"agree": 1, "disagree": 0}, "mean_difference": -0.24, "mean_absolute_difference_as_percent_of_the_mean_size": 0.1, "mean_absolute_difference_in_changes_between_members_as_percent_of_their_mean_size": 3.4}, "PBEsol against r²SCAN": {"on_each_member's_sign": {"agree": 2, "disagree": 0}, "on_each_pair's_order": {"agree": 1, "disagree": 0}, "mean_difference": -0.155, "mean_absolute_difference_as_percent_of_the_mean_size": 0.1, "mean_absolute_difference_in_changes_between_members_as_percent_of_their_mean_size": 5.0}}}, {"quantity": "shift from the substrate's own line, of a surface atom that the species has changed, in eV", "methods_and_checks": ["Plane-wave PAW DFT in VASP 6.6.1, as the difference of total energies with and without a core hole, corrected on a surface for the hole's periodic images. Each functional takes the same structure, which r²SCAN+rVV10 in our DFT code relaxed, mostly from a learned potential's proposal. Each element's binding energies are tied to one measured line, so the functionals' agreement on their size shows little, and it's their changes between members that test them. The runs have a frozen core, and on our test molecules r²SCAN's 2p shifts of Al, Si, P and S were on average 6 to 7% larger than all-electron PySCF's, by up to 0.6 eV, and some metals' were off by as large a share or more. A small shift whose initial- and final-state parts nearly cancel can be off by a larger one. A member with unlike atoms of an element gives the sort that its note names. Unless the quantity names an element, that atom can be of another element from one member to the next, as the one that binds comes first. Outside metals each face has its own zero, its vacuum level, so a change of binding energy between faces includes that of their potentials, and spectra wouldn't show it as it stands. Members can differ in their site and coverage, and their own records have the known errors."], "members": [{"member": "C4F6", "note": "2p3/2 of surface Ti bonded to 5 N, and to F of the species; the mean of 1 at 0.21 and 1 at 0.92 in r²SCAN; its sort is unchecked against measurements", "r²SCAN": 0.57, "RPBE": 0.5, "PBEsol": 0.49}, {"member": "C4F8", "note": "2p3/2 of surface Ti bonded to 5 N, and to F of the species; the mean of 2 at 0.13 and 2 at 0.83 in r²SCAN; its sort is unchecked against measurements", "r²SCAN": 0.48, "RPBE": 0.42, "PBEsol": 0.41}], "agreement": {"margin": 0.1, "all methods": {"on_each_member's_sign": {"agree": 2, "disagree": 0}, "on_each_pair's_order": {"agree": 0, "disagree": 0, "too_close_to_tell": 1}}, "RPBE against r²SCAN": {"on_each_member's_sign": {"agree": 2, "disagree": 0}, "on_each_pair's_order": {"agree": 0, "disagree": 0, "too_close_to_tell": 1}, "mean_difference": -0.065, "mean_absolute_difference_as_percent_of_the_mean_size": 12.4, "mean_absolute_difference_in_changes_between_members_as_percent_of_their_mean_size": null}, "PBEsol against r²SCAN": {"on_each_member's_sign": {"agree": 2, "disagree": 0}, "on_each_pair's_order": {"agree": 0, "disagree": 0, "too_close_to_tell": 1}, "mean_difference": -0.075, "mean_absolute_difference_as_percent_of_the_mean_size": 14.3, "mean_absolute_difference_in_changes_between_members_as_percent_of_their_mean_size": null}}}]}